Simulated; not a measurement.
{"formula": "Cs3RbBr4", "space_group": "Cmmm", "property": "effective masses", "method": {"name": "r²SCAN+rVV10 without spin–orbit coupling or phonons, as the bare bands' conductivity masses, averaged over each edge's carriers at 300 K", "program": "The DFT code and BoltzTraP2 26.3.1", "known_error": "In our tests against HSE06 with spin–orbit coupling, r²SCAN's mean masses were 8% off for the electrons of 12 semiconductors and 13% off for the holes of nine, which were mostly too light."}, "notes": ["A carrier's mass is the harmonic mean over directions.", "The distance to the next band is the least at one k-point, among the states within 0.1 eV of the edge.", "The remaining notes are on the crystal's structure and ground state.", "The gap of a halide in r²SCAN+rVV10 is typically 25 to 35% too narrow, by our tests."], "structure": {"cell": {"a": 10.101, "b": 14.266, "c": 5.037}, "sites": [["Cs", "2a", 0, 0, 0], ["Cs", "4f", 0.25, 0.25, 0.5], ["Rb", "2b", 0.5, 0, 0], ["Br", "4h", 0.2604, 0, 0.5], ["Br", "4i", 0, 0.2555, 0]], "relaxed_in": "r²SCAN+rVV10", "starting_structure": "a calculated one from the Alexandria database"}, "values": {"electron_mass_mₑ": 0.39, "electron_density_of_states_mass_mₑ": 0.38, "effective_density_of_conduction_states_at_300_K_per_cm3": 5.9e+18, "conduction_bottom_at": "Γ", "distance_to_the_next_conduction_band_eV": 0.53, "hole_mass_mₑ": 2.7, "hole_masses_by_direction_mₑ": {"along a": 2.6, "along b": 2.7, "along c": 2.8}, "hole_density_of_states_mass_mₑ": 14, "effective_density_of_valence_states_at_300_K_per_cm3": 1.3e+21, "valence_top_at": "Γ", "distance_to_the_next_valence_band_eV": 0.0}, "ground_state": {"method": "r²SCAN+rVV10", "program": "dft", "energy_above_hull_meV_per_atom": 37, "magnetic_order": "none"}, "notes_on_the_results": {"notes": ["Two bands meet at the valence top, to within 5 meV."]}, "run_times": {"this_property": ["r²SCAN+rVV10 single point with band energies (8 atoms, 32 k-points, bands at 33 k-points): 9 s on 4 vCPUs (Intel Xeon).", "r²SCAN+rVV10 single point with band energies, 5 runs (8 atoms, 32 k-points): from 7 s (bands at 255 k-points) to 16 s (bands at 320 k-points) on 16 vCPUs, summing to 51 s.", "BoltzTraP2, band interpolation and Boltzmann transport (8 atoms, 12 bands, 528 irreducible k-points): 13 s on 4 vCPUs (Intel Xeon).", "Together these used 15 vCPU-minutes."]}}